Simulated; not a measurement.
{"formula": "LaO(OH)", "space_group": "P2_1/m", "property": "spin–orbit splittings at the band edges", "method": {"name": "r²SCAN with spin–orbit coupling", "program": "dft", "known_error": "In our tests on 11 semiconductors with no atom heavier than tellurium, r²SCAN's split-off energies were typically 5% under the measured ones (in Carrier and Wei, arXiv:cond-mat/0403409), while its gaps are usually too narrow, and its spin splittings have had only one test against measurement (Sakano et al., arXiv:1205.3005)."}, "notes": ["The bands, and so the gap, were made self-consistent with spin–orbit coupling, with no atom moved.", "The crystal has an inversion, which with time reversal keeps every level twofold, so no band's spins are split.", "Coordinates of k are in the reciprocal axes of the conventional cell.", "The remaining notes are on the crystal's structure and ground state.", "The gap in r²SCAN is typically 20 to 30% too narrow, by our tests."], "structure": {"cell": {"a": 4.449, "b": 3.943, "c": 6.426, "beta": 107.35}, "sites": [["La", "2e", 0.1697, 0.25, 0.3072], ["O", "2e", 0.7403, 0.25, 0.4623], ["O", "2e", 0.7422, 0.25, 0.9399], ["H", "2e", 0.5218, 0.25, 0.9297]], "relaxed_in": "r²SCAN", "starting_structure": "a calculated one from the Materials Project"}, "values": {"r²SCAN_gap_without_the_coupling_eV": 4.4, "r²SCAN_gap_with_the_coupling_eV": 4.4, "valence_top_at": "zone-boundary point k = (0, 0, 0.5)", "conduction_bottom_at": "Γ", "valence_spin_splitting_meV": 0, "valence_spin_splitting_coefficient_α_eV_Å": 0, "conduction_spin_splitting_meV": 0, "conduction_spin_splitting_coefficient_α_eV_Å": 0}, "ground_state": {"method": "r²SCAN", "program": "dft", "energy_above_hull_meV_per_atom": 0, "magnetic_order": "none"}, "notes_on_the_results": {"notes": ["Without the coupling, neither edge is a threefold level that lies clear of the other bands, so no split-off energy is given."]}, "run_times": {"this_property": ["r²SCAN+SOC single point with band energies (8 atoms, 80 k-points, with a search for the band edges over many further k-points): 9 s on 16 vCPUs (AMD EPYC)."]}}